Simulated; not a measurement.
{"formula": "U3Pt3Sn4", "space_group": "I-43d", "property": "Mössbauer parameters", "of": {"nucleus": "119Sn"}, "method": {"name": "r²SCAN", "program": "dft", "known_error": "In our tests its isomer shifts missed 27 measured ones by 0.12 mm/s on average, and its splittings were typically a quarter off, and too large for tin(II)."}, "notes": ["The parameters are for atoms at rest. Velocities are for the γ ray of 23.87 keV. The splitting has the sign of eQVzz, for the excited level's tabulated quadrupole moment Q of −132 mb (Stone, IAEA, INDC(NDS)-0833, 2021).", "The hyperfine field rests on the calculated magnetic order, leaves out its orbital and dipolar parts, and isn't given as a value. At Sb in Pd₂MnSb it was 15% too large (Phys. Rev. C 13, OSTI 7362589).", "The isomer shift is against CaSnO₃ or SnO₂, from the density at the nucleus by a straight line that is fitted to the measured shifts of 27 sites. How well it ranks similar crystals hasn't been tested.", "Spin–orbit coupling is left out, which can move the gradients at and beside U, Pt and Sn. In our tests it moved some heavy elements' by next to nothing, and Bi's in Bi₂Se₃ by over half.", "The gradients are those of the magnetic state, whose order, uneven filling of the orbitals or slight distortion can give a site a gradient or an asymmetry that the structure's symmetry forbids.", "A range runs over a site's atoms, which the magnetic state makes differ.", "The remaining notes are on the crystal's structure and ground state.", "A partly filled 5f shell has several states in r²SCAN, and a calculation can end in one that is up to 0.1 eV per atom above the lowest, with another gap and another ranking of the magnetic orders. In our tests, r²SCAN's volumes for metals with moments on uranium ran from 4% too small to 7% too large.", "DFT can miss strong correlation in the 5f bands of uranium, so the real states at the Fermi level may be quite different.", "r²SCAN can give a metal moments that are too large, or that the real one lacks, and can choose the wrong order."], "caution": "The crystal's structure or ground state is in some doubt; see the notes after the results.", "values": {"sites": {"Sn": {"isomer_shift_mm_per_s": 1.89, "quadrupole_splitting_mm_per_s": {"from": -0.29, "to": -0.22}, "Vzz_1e21_V_per_m2": {"from": 2.45, "to": 3.29}, "asymmetry": {"from": 0.55, "to": 0.66}, "contact_hyperfine_field_T": null}}}, "structure": {"cell": {"a": 9.802}, "sites": [["U", "12a", 0.375, 0, 0.25], ["Pt", "12b", 0.875, 0, 0.25], ["Sn", "16c", 0.0848, 0.0848, 0.0848]], "relaxed_in": "r²SCAN", "starting_structure": "a calculated one from the Materials Project"}, "ground_state": {"method": "r²SCAN", "program": "dft", "energy_above_hull_meV_per_atom": 16, "magnetic_order": "antiferromagnetic"}, "notes_on_the_results": {"notes": ["At Sn the calculation gives a contact hyperfine field of size 4.9 to 6.2 T.", "By Löwdin's projections, Sn's valence shell holds 1.37 s and 2.69 p electrons, of which the p orbital along the axis of Vzz holds 0.89 electrons, and the two across it 0.90 each on average. These counts move charge from anions to cations, so they compare only between sites with like neighbours, and to about 0.03 electron. In our tests an imbalance of under 0.2 electron followed the gradient poorly. In a few test crystals an s electron was worth about +3.6 mm/s of shift, and a p electron −0.4.", "The remaining notes are on the crystal's structure and ground state.", "The ground state's moments on uranium are the spins alone, without the orbital moments that spin–orbit coupling brings. The real moments on uranium, and their order, may be quite different, and in many such metals they vanish.", "A distortion to a lower symmetry strains the crystal by up to 0.2% and shifts atoms by up to 0.02 Å, which is averaged out in the structure that is given."]}, "run_times": {"this_property": ["r²SCAN single point with electric field gradients, with its SCF unconverged (20 atoms, 480 k-points, spin-polarised): 29 min on 32 vCPUs (AMD EPYC).", "r²SCAN single point with electric field gradients, with its SCF unconverged (20 atoms, 200 k-points, spin-polarised): 26 min on 16 vCPUs (AMD EPYC).", "r²SCAN single point with electric field gradients (20 atoms, 480 k-points, spin-polarised): 27 min on 32 vCPUs (AMD EPYC).", "r²SCAN single point with electric field gradients (20 atoms, 200 k-points, spin-polarised): 22 min on 16 vCPUs (AMD EPYC).", "r²SCAN single point, with its SCF unconverged (20 atoms, 6×6×6 k-mesh, spin-polarised): 31 min on 16 vCPUs (AMD EPYC).", "r²SCAN single point (20 atoms, 6×6×6 k-mesh, spin-polarised): 68 min on 32 vCPUs (Intel Xeon).", "Together these used 87 vCPU-hours."]}}